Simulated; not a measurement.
{"formula": "Rb2NaErF6", "space_group": "Fm-3m", "property": "band gap under pressure", "method": {"name": "r²SCAN, from cells of slightly less and more volume with the shape and atoms relaxed, at 0 K", "program": "our DFT code", "known_error": "In our tests of r²SCAN on nine mostly stiff crystals without moments, the gap's dE/d ln V was on average 1.0 eV from the measured one and its dE/dP 7 meV per GPa, though a soft crystal's error per GPa can be many times that; none of those tests used our PAW files with 4f in the core."}, "notes": ["With 4f held in the core, the band edges are those of the other electrons, and the real crystal may have a 4f level between them.", "The remaining notes are on the crystal's structure and ground state.", "Er is calculated as trivalent, with its 4f electrons held in the core, so their moment and levels are left out. Its PAW file is pslibrary's, regenerated with an added f projector that was set by agreement with VASP.", "The gap in r²SCAN is usually too narrow, but the 4f levels that are left out, above all Pr's and Tb's, can really lie inside a wide gap, and make the real one narrower still."], "structure": {"cell": {"a": 8.78}, "sites": [["Rb", "8c", 0.25, 0.25, 0.25], ["Na", "4a", 0, 0, 0], ["Er", "4b", 0.5, 0.5, 0.5], ["F", "24e", 0.2569, 0, 0]], "relaxed_in": "r²SCAN", "starting_structure": "a calculated one from the Materials Project"}, "values": {"gap_slope_with_pressure_meV_per_GPa": 124, "gap_slope_with_log_volume_eV": -5.21, "least_direct_gap_slope_with_log_volume_eV": -5.21, "hydrostatic_bulk_modulus_GPa": 42.2}, "ground_state": {"method": "r²SCAN", "program": "our DFT code", "energy_above_hull_meV_per_atom": 0, "band_gap_eV": 7.63, "magnetic_order_without_4f_moments": "none"}, "notes_on_the_results": {"notes": ["With 2% less and more volume (steps of 0.02 in ln V), and the shape and atoms relaxed, the pressure changes by +0.89 and −0.80 GPa, which is a bulk modulus of 42.2 GPa.", "The r²SCAN gap changes by +105 meV when squeezed and by −103 meV when stretched, so dE/d ln V is −5.21 eV and dE/dP is 123.5 meV per GPa.", "The gap stays direct, so the least direct gap has nearly the same slope."]}, "run_times": {"this_property": ["Our DFT code, r²SCAN relaxation in a fixed cell, 3 runs (10 atoms, 6×6×6 k-mesh, 3 steps): 12 to 14 s each on 4 vCPUs (AMD EPYC), summing to 39 s.", "Our DFT code, r²SCAN single point with band energies, 3 runs (10 atoms, 4×4×4 k-mesh, bands at 22 k-points): 8 to 10 s each on 4 vCPUs (AMD EPYC), summing to 27 s.", "Together these used 4.4 vCPU-minutes."]}}